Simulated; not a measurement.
{"formula": "Ni12Sn3Bi", "space_group": "P4/mmm", "property": "optical response and colour of a metal", "method": {"name": "r²SCAN", "program": "dft", "known_error": "In our tests on 21 metals, its reflectance near 633 nm missed the measured one by 4 percentage points in the median, but by 19 to 28 in copper, TiN and AuAl₂, and in an earlier test by 38 in VN."}, "notes": ["The spectrum is that of independent particles, without local fields or spin–orbit coupling. The free electrons' damping isn't calculated, but taken as 0.1 eV. The transitions between bands are smeared by 0.1 eV, and their lifetimes, which would smooth peaks and dips, are left out.", "A reflectance is a flat surface's at normal incidence, and the colour is that of its mirror reflection in daylight. They and ε are means over polarisations. The film is free-standing and has that mean ε, and the sunlight is AM1.5G. The sphere is far smaller than the wavelength, and a value for a range is a mean over photon energy.", "The lowest plasmon is taken as the first energy at which ε₁ rises through zero with an ε₂ under 2, or under 5 if that zero is sharp. The strongest peak of energy loss can lie far higher. Over 8 eV ε₁ often grazes zero, so the plasmon can be many eV wide, and another zero could have counted. Its energy hasn't been tested against measurement."], "values": {"unscreened_plasma_energy_of_free_electrons_eV": 2.16, "least_unscreened_plasma_energy_over_polarisations_eV": 1.87, "polarisation_of_plasmon_and_onset": "across c", "lowest_plasmon_eV": 16.39, "interband_onset_eV": null, "reflectance_percent": {"450 nm": 47, "550 nm": 63, "633 nm": 69, "650 nm": 70}, "permittivity_at_633_nm": {"ε1": -13, "ε2": 19}, "interband_ε2": {"0.5 eV": 30, "0.75 eV": 63, "1 eV": 84, "1.25 eV": 61, "1.5 eV": 46, "2 eV": 18, "3 eV": 8.9, "5 eV": 9.5}, "plasmonic_quality_−ε1/ε2_at_633_nm": 0.7, "colour_CIELAB": {"L*": 83, "a*": 0, "b*": 14, "C*": 14}, "sunlight_absorbed_by_an_opaque_piece_percent": 35, "daylight_through_a_10_nm_film_percent": 28, "width_of_hyperbolic_range_eV": 0.0, "absorption_of_a_small_sphere_in_water_um2_per_um3": {"400 to 700 nm": 21, "700 to 1350 nm": 2.7}, "mean_interband_ε2_from_800_to_2500_nm": 61}, "structure": {"cell": {"a": 3.713, "c": 14.838}, "sites": [["Ni", "1a", 0, 0, 0], ["Ni", "1b", 0, 0, 0.5], ["Ni", "2g", 0, 0, 0.2482], ["Ni", "4i", 0, 0.5, 0.1235], ["Ni", "4i", 0, 0.5, 0.3699], ["Sn", "1c", 0.5, 0.5, 0], ["Sn", "2h", 0.5, 0.5, 0.2457], ["Bi", "1d", 0.5, 0.5, 0.5]], "relaxed_in": "r²SCAN", "starting_structure": "a guess, made by putting other elements into a known structure and scaling its cell"}, "ground_state": {"method": "r²SCAN", "program": "dft", "energy_above_hull_meV_per_atom": 57, "magnetic_order": "none"}, "notes_on_the_results": {"notes": ["The free electrons' plasma energy is 2.16 eV (2.3 across c and 1.9 along c). The plasmon is given for light polarised across c, where the crystal conducts best. That polarisation's ε₁ first rises through zero at 0.27 eV, but with an ε₂ of 57 that is too damped to count as a plasmon. The lowest zero that is sharp, or has little loss, is the plasmon at 16.39 eV.", "Up to 8 eV, the mean ε₂ of the transitions between bands has local peaks of 88 at 1.0 eV and 12 at 3.8 eV. For light polarised across c, the ε₂ of the transitions between bands is already over 1 at 0.3 eV, the lowest energy that is looked at, so no onset is given. A clear window, in which it stays under 1 just above the plasmon, is looked for only where the plasmon lies under 5 eV.", "Between 0.5 and 5 eV, a small sphere of it in water absorbs with its most prominent peak at 3.16 eV, where its cross-section for each volume is 34 μm² per μm³ and ε is −0.06 + 8.4i. By 5 eV that cross-section has risen further, to 47. The sphere's plasmon needs ε₁ near −3.5 and a small ε₂.", "From 5.18 eV to 5.33 eV, ε₁ is negative for one polarisation and positive for another, and that is the widest of several such stretches. But to count as hyperbolic it has to be larger in size than ε₂ in both, and no such range is 0.05 eV wide. Within that stretch it comes nearest at 5.26 eV, where ε is 0.30 + 9.6i across c and −0.29 + 9.2i along c."]}, "run_times": {"this_property": ["r²SCAN single point with independent-particle optics (16 atoms, 288 k-points, 265 bands, k·p interpolation between the k-points): 5.5 min on 4 vCPUs (Intel Xeon)."]}}